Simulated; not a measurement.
{"material": "amorphous SiO₂/largely crystalline HfO₂ with an oxide layer of 75% Ac and 25% Gd", "family": "dipole layers between amorphous silica and largely crystalline hafnia", "design": {"dopant": "Gd", "codopant": "Ac", "share": 75}, "added_cations_1e14_per_cm2": {"Ac": 5.44, "Gd": 1.81}, "method": "Learned potentials made this structure. NEP89 quenched the two films, and PET-MAD relaxed them, and then, with every mass set to 25 u, melted the middle of the stack at 5000 K, held it at 3200 K for 4.5 ps, cooled it to 1400 K in 9 ps and then to 100 K, and relaxed it. r²SCAN in VASP at 420 eV (PAW, Γ point, dipole correction) then relaxed it for up to 12 steps, towards 0.12 eV/Å. Atoms tagged 0 stayed where the potentials put them, and those tagged 2 moved as one body. A threshold shift is the vacuum step of a blank, which is the same stack with a layer of HfO₂, less this stack's. The learned potential is poor for open 4f shells, so it melted Y in place of Gd, and only the DFT relaxation tells the two apart. There Gd is trivalent, with its 4f electrons held in the core, so their levels are left out of the gap. Our DFT code has no PAW file of Eu, Gd or Yb with 4f in the core, so VASP calculated these cells. The undoped ones are our DFT code's.", "check_against_measurements": "This method missed its check: for six elements, differences between mean shifts were 0.32 V off, where 0.25 was allowed and predicting no change gives 0.44. That supports a large change's direction, and not its size. The other quantities are unchecked. No measured shift was compared for Ac. Measured with Gd alone, in other stacks: about −0.35 V from a cap of unknown dose, though +0.11 V without the gate's silicon overlayer (Caraveo-Frescas et al., Applied Physics Letters, 2012).", "limits": "There is no silicon channel, gate metal or fixed charge, and the layer was put at the interface by hand. The potentials have no explicit long-range electrostatics. PET-MAD's energies favour large dipoles more than r²SCAN's do, so it probably exaggerates differences between layers. The slab's free faces can set its gap. The melt's height is fixed by an assumed volume for each oxide, which the added thickness mostly repeats.", "note": "This is one small glass. Its step scatters from glass to glass by 0.6 to 1.2 V, depending on the layer, so only the mean of many is a prediction. A state's shares are of its weight inside VASP's PAW spheres, and another division would give other shares.", "zero_of_the_shifts": "The blank only adds HfO₂ to HfO₂, which should shift nothing, yet its vacuum step lies 0.26 ± 0.05 V from that of the stack with no layer, for an unknown cause. So the zero of these shifts is unsure by about that much, and those from the blank were mostly more negative than the measured ones.", "threshold_shift_of_all_cells_V": {"mean": -0.62, "standard_error": 0.065, "cells": 128, "mean_from_the_stack_with_no_layer": -0.355}, "r2SCAN": {"vacuum_step_hafnia_less_silica_eV": 0.204, "slab_gap_eV": 3.47, "highest_filled_state_shares": {"O": 0.94, "Si": 0.0, "Hf": 0.06, "Ac": 0.0, "Gd": 0.0}, "lowest_empty_state_shares": {"O": 0.42, "Si": 0.14, "Hf": 0.06, "Ac": 0.27, "Gd": 0.11}, "threshold_shift_V": -1.849, "largest_force_left_eV_per_angstrom": 0.071, "dopants": {"Ac": {"effective_coordination_number": 4.8, "oxygen_bond_angstrom": 2.507, "share_of_its_oxygens_on_Si": 0.46, "share_of_its_oxygens_on_Hf": 0.62}, "Gd": {"effective_coordination_number": 4.98, "oxygen_bond_angstrom": 2.246, "share_of_its_oxygens_on_Si": 0.56, "share_of_its_oxygens_on_Hf": 0.56}}, "Si_O_Si_bridges": 41, "oxygens_on_one_Si": 14, "O_O_bonds": 0}, "structure_from_the_learned_potentials": {"cell_angstrom": [10.5, 10.5, 30.0], "elements": "O O O O O O Si Si Si O O O Si O Si Si Si Si O O O O O Si O O O Si O O Si O O O Si O O O Si O O Si O O O O O Si Si O Si O O O O O Si O O Si O Si O Si Si Si O O Si O O O O Hf Hf O Hf Hf O O Hf O O O Hf O O O O O O O Hf O Hf O O O O O Hf Hf O O O Hf Hf Hf O Hf O Hf O O O Hf O Hf O O O O O Hf O O O O O Hf O O Hf O Hf O O O Hf O O Hf Hf O Ac O O O O Ac Gd O O O Ac Gd O Ac Ac O O Ac O O", "tags": "11001100000011010001100001110101101101101100000100001011100001010101011112222112122221212122212121222122211211112112121221211112221211111111221211111111111111111111", "positions_angstrom": [[7.886, 6.335, 12.519], [3.54, 5.196, 10.69], [2.245, 6.961, 6.051], [9.739, 0.756, 5.265], [9.791, 1.336, 9.942], [7.59, 10.137, 9.684], [4.377, 3.445, 6.833], [8.325, 4.834, 6.613], [2.793, 5.748, 6.98], [3.972, 4.904, 6.2], [1.731, 2.239, 8.903], [9.006, 8.667, 5.592], [4.986, 10.13, 12.203], [3.522, 9.433, 12.546], [6.05, 4.673, 8.841], [8.638, 0.413, 10.659], [5.438, 9.182, 6.669], [8.047, 7.608, 6.39], [8.058, 1.578, 7.036], [1.592, 1.581, 11.293], [3.734, 7.748, 10.62], [2.16, 9.079, 7.802], [0.265, 2.458, 6.841], [9.608, 6.411, 8.624], [4.755, 3.789, 8.393], [6.903, 3.751, 9.86], [6.213, 7.305, 15.032], [0.09, 9.132, 12.513], [3.973, 8.956, 5.994], [0.087, 5.336, 12.512], [6.451, 1.424, 6.913], [7.688, 1.538, 11.393], [1.041, 1.481, 20.564], [10.213, 9.863, 7.472], [9.128, 5.539, 11.806], [1.255, 8.342, 11.646], [1.187, 9.284, 5.394], [5.624, 6.087, 9.528], [4.88, 2.643, 13.23], [9.506, 5.06, 7.726], [9.42, 6.037, 10.213], [2.81, 8.06, 11.953], [5.422, 9.258, 8.312], [1.712, 4.614, 7.452], [3.032, 2.526, 6.719], [6.487, 8.022, 6.263], [5.645, 2.652, 6.201], [4.013, 6.402, 9.745], [9.346, 2.083, 6.175], [3.34, 6.514, 8.292], [2.411, 8.58, 6.266], [6.914, 4.845, 7.46], [4.749, 1.034, 13.061], [8.411, 7.38, 7.998], [0.933, 9.976, 9.682], [9.274, 9.759, 11.644], [0.929, 1.092, 9.933], [0.404, 7.352, 8.395], [8.251, 6.157, 5.676], [1.647, 2.975, 7.474], [6.047, 0.08, 6.11], [4.806, 7.079, 15.874], [5.942, 1.275, 8.446], [7.344, 3.113, 11.27], [10.173, 9.781, 5.851], [6.018, 10.395, 9.304], [8.738, 3.546, 5.692], [5.11, 0.03, 10.636], [0.667, 8.96, 8.416], [6.031, 3.333, 12.244], [9.962, 8.025, 13.479], [5.046, 1.755, 17.126], [1.67, 6.679, 17.086], [2.003, 4.452, 23.203], [9.0, 4.446, 23.209], [0.252, 0.31, 22.911], [0.257, 7.035, 24.304], [9.993, 10.009, 16.839], [5.434, 9.618, 20.999], [7.254, 5.561, 22.924], [2.0, 0.25, 19.507], [7.254, 0.312, 22.918], [5.506, 5.892, 24.735], [0.236, 3.032, 22.72], [3.753, 1.782, 24.304], [7.342, 4.112, 19.005], [2.002, 0.642, 24.721], [4.116, 5.718, 15.281], [5.5, 3.08, 24.688], [6.523, 1.473, 19.782], [2.012, 8.335, 24.667], [3.77, 8.284, 22.716], [0.248, 1.784, 24.303], [3.517, 3.457, 12.897], [3.761, 7.037, 24.304], [5.208, 7.027, 17.448], [9.007, 8.333, 24.681], [9.018, 4.429, 21.102], [2.007, 5.896, 24.727], [1.995, 3.082, 24.67], [5.507, 9.697, 23.2], [2.367, 8.437, 17.245], [9.003, 0.637, 24.729], [3.756, 0.312, 22.909], [5.511, 8.334, 24.679], [1.011, 2.76, 16.959], [8.175, 0.144, 19.502], [5.506, 4.446, 23.212], [3.812, 8.371, 15.754], [4.516, 3.598, 16.553], [0.934, 9.423, 18.37], [5.797, 5.547, 18.871], [5.498, 0.637, 24.727], [3.725, 1.484, 19.994], [3.665, 9.422, 18.722], [7.251, 1.783, 24.311], [4.569, 6.622, 20.052], [9.002, 9.696, 23.202], [1.935, 4.198, 20.97], [9.01, 5.89, 24.733], [3.761, 3.033, 22.723], [6.174, 4.648, 16.865], [3.758, 5.559, 22.919], [3.701, 3.402, 20.485], [6.187, 9.23, 12.707], [8.955, 1.006, 17.81], [10.249, 4.194, 15.936], [8.994, 3.08, 24.687], [7.249, 3.03, 22.726], [2.005, 9.701, 23.196], [8.915, 9.542, 20.999], [0.253, 5.558, 22.918], [4.018, 8.403, 20.644], [2.21, 9.35, 20.992], [7.387, 3.102, 20.674], [5.521, 4.152, 20.989], [2.524, 3.563, 15.92], [7.453, 6.749, 19.026], [5.059, 0.587, 18.705], [8.996, 8.928, 18.416], [0.251, 8.283, 22.718], [7.259, 7.037, 24.31], [0.11, 3.165, 20.547], [7.26, 8.282, 22.721], [1.293, 5.772, 14.974], [0.722, 10.379, 13.26], [8.624, 3.957, 11.739], [8.559, 9.097, 15.75], [4.154, 4.093, 18.599], [1.728, 3.909, 11.322], [7.85, 8.287, 13.748], [1.227, 9.265, 15.839], [8.942, 1.858, 20.44], [6.563, 9.863, 18.326], [5.145, 5.754, 13.006], [7.25, 8.138, 17.329], [2.179, 1.314, 17.728], [9.351, 7.396, 20.364], [8.257, 3.321, 17.021], [0.219, 1.283, 15.86], [5.33, 3.079, 14.696], [2.289, 0.488, 14.629], [0.004, 3.469, 18.552], [2.987, 6.845, 13.002]]}, "structure_after_r2SCAN": {"cell_angstrom": [10.5, 10.5, 30.0], "elements": "O O O O O O Si Si Si O O O Si O Si Si Si Si O O O O O Si O O O Si O O Si O O O Si O O O Si O O Si O O O O O Si Si O Si O O O O O Si O O Si O Si O Si Si Si O O Si O O O O Hf Hf O Hf Hf O O Hf O O O Hf O O O O O O O Hf O Hf O O O O O Hf Hf O O O Hf Hf Hf O Hf O Hf O O O Hf O Hf O O O O O Hf O O O O O Hf O O Hf O Hf O O O Hf O O Hf Hf O Ac O O O O Ac Gd O O O Ac Gd O Ac Ac O O Ac O O", "tags": "11001100000011010001100001110101101101101100000100001011100001010101011112222112122221212122212121222122211211112112121221211112221211111111221211111111111111111111", "positions_angstrom": [[7.871, 6.344, 12.508], [3.598, 5.258, 10.709], [2.245, 6.961, 6.051], [9.739, 0.756, 5.265], [9.75, 1.312, 9.844], [7.558, 10.122, 9.683], [4.377, 3.445, 6.833], [8.325, 4.834, 6.613], [2.793, 5.748, 6.98], [3.972, 4.904, 6.2], [1.731, 2.239, 8.903], [9.006, 8.667, 5.592], [4.993, 10.234, 12.183], [3.528, 9.531, 12.467], [6.05, 4.673, 8.841], [8.626, 0.41, 10.628], [5.438, 9.182, 6.669], [8.047, 7.608, 6.39], [8.058, 1.578, 7.036], [1.482, 1.637, 11.297], [3.791, 7.824, 10.555], [2.16, 9.079, 7.802], [0.265, 2.458, 6.841], [9.608, 6.411, 8.624], [4.755, 3.789, 8.393], [6.914, 3.76, 9.851], [6.069, 7.538, 14.904], [0.128, 9.126, 12.437], [3.973, 8.956, 5.994], [0.081, 5.415, 12.498], [6.451, 1.424, 6.913], [7.715, 1.553, 11.372], [1.0, 1.926, 20.407], [10.213, 9.863, 7.472], [9.124, 5.566, 11.806], [1.282, 8.362, 11.524], [1.187, 9.284, 5.394], [5.651, 6.118, 9.465], [4.914, 2.713, 13.24], [9.506, 5.06, 7.726], [9.416, 6.053, 10.199], [2.846, 8.142, 11.874], [5.422, 9.258, 8.312], [1.712, 4.614, 7.452], [3.032, 2.526, 6.719], [6.487, 8.022, 6.263], [5.645, 2.652, 6.201], [4.053, 6.441, 9.738], [9.346, 2.083, 6.175], [3.34, 6.514, 8.292], [2.411, 8.58, 6.266], [6.914, 4.845, 7.46], [4.844, 1.09, 13.138], [8.411, 7.38, 7.998], [0.935, 10.003, 9.653], [9.276, 9.749, 11.601], [0.893, 1.117, 9.925], [0.404, 7.352, 8.395], [8.251, 6.157, 5.676], [1.647, 2.975, 7.474], [6.047, 0.08, 6.11], [4.66, 7.391, 15.768], [5.942, 1.275, 8.446], [7.375, 3.132, 11.265], [10.173, 9.781, 5.851], [5.992, 10.407, 9.314], [8.738, 3.546, 5.692], [5.071, 0.149, 10.613], [0.667, 8.96, 8.416], [6.09, 3.352, 12.256], [10.021, 8.007, 13.413], [5.041, 2.165, 17.124], [1.67, 6.928, 17.152], [1.884, 4.875, 23.038], [8.882, 4.869, 23.044], [0.133, 0.734, 22.746], [0.138, 7.458, 24.139], [9.963, 10.248, 16.713], [5.302, 10.036, 20.831], [7.136, 5.984, 22.759], [1.938, 0.676, 19.355], [7.136, 0.735, 22.753], [5.387, 6.315, 24.57], [0.117, 3.455, 22.555], [3.634, 2.206, 24.139], [7.206, 4.507, 18.857], [1.883, 1.066, 24.556], [3.954, 6.004, 15.256], [5.381, 3.503, 24.523], [6.494, 1.844, 19.682], [1.893, 8.758, 24.502], [3.652, 8.708, 22.55], [0.129, 2.207, 24.138], [3.523, 3.408, 12.82], [3.642, 7.461, 24.138], [5.036, 7.405, 17.346], [8.888, 8.756, 24.516], [8.909, 4.845, 20.944], [1.888, 6.319, 24.562], [1.876, 3.505, 24.505], [5.388, 10.12, 23.034], [2.305, 8.691, 17.229], [8.884, 1.06, 24.564], [3.637, 0.735, 22.744], [5.392, 8.757, 24.514], [0.857, 3.022, 16.754], [8.148, 0.562, 19.328], [5.387, 4.87, 23.046], [3.676, 8.706, 15.63], [4.323, 3.93, 16.522], [0.903, 9.821, 18.227], [5.625, 5.908, 18.755], [5.379, 1.06, 24.561], [3.657, 1.882, 19.888], [3.6, 9.82, 18.61], [7.132, 2.207, 24.146], [4.392, 7.016, 19.913], [8.883, 10.12, 23.036], [1.828, 4.618, 20.846], [8.891, 6.313, 24.568], [3.642, 3.456, 22.557], [5.968, 5.015, 16.773], [3.64, 5.982, 22.754], [3.568, 3.784, 20.373], [6.225, 9.341, 12.592], [8.967, 1.335, 17.617], [10.079, 4.396, 15.772], [8.875, 3.504, 24.521], [7.13, 3.453, 22.56], [1.886, 10.124, 23.03], [8.778, 10.022, 20.886], [0.134, 5.981, 22.753], [3.887, 8.801, 20.505], [2.116, 9.792, 20.853], [7.291, 3.511, 20.516], [5.4, 4.548, 20.828], [2.38, 3.877, 15.788], [7.228, 7.141, 18.964], [5.016, 0.946, 18.676], [8.923, 9.268, 18.326], [0.132, 8.706, 22.553], [7.14, 7.46, 24.145], [0.02, 3.58, 20.362], [7.142, 8.705, 22.555], [1.143, 6.138, 14.934], [0.766, 10.365, 13.163], [8.667, 3.972, 11.704], [8.538, 9.295, 15.617], [3.974, 4.479, 18.491], [1.725, 3.967, 11.355], [7.86, 8.393, 13.663], [1.103, 9.321, 15.769], [8.873, 2.313, 20.206], [6.531, 10.286, 18.181], [5.132, 5.781, 13.075], [7.136, 8.495, 17.229], [2.148, 1.705, 17.584], [9.039, 7.755, 20.411], [8.017, 3.592, 16.854], [0.253, 1.413, 15.68], [5.287, 3.372, 14.658], [2.311, 0.539, 14.58], [-0.005, 3.805, 18.388], [2.992, 6.945, 12.936]]}, "run_times": ["melt and quench of 2 cells with the learned potential PET-MAD, 64 runs (164 atoms): 2,941 to 5,178 s each on 4 vCPUs (AMD EPYC, Intel Xeon).", "r²SCAN relaxation in VASP, 128 runs (164 atoms): 1,108 to 4,688 s each on 16 vCPUs (AMD EPYC, Intel Xeon).", "HSE06 single point in VASP, 4 runs (164 atoms): 1,620 to 2,258 s each on 16 vCPUs (AMD EPYC, Intel Xeon)."]}